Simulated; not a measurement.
{"material": "amorphous Si₀.₈Ge₀.₂O₂ on GaN", "family": "amorphous insulators on GaN and silicon carbide", "design": {"channel": "GaN", "host": "Si", "guest": "Ge", "share": 0.2, "nitrogen": 0}, "what": "one cell of amorphous Si₀.₈Ge₀.₂O₂", "formula": "Ge8O80Si32", "method": "Quenched from the melt with the learned potential PET-MAD, which also gave the vibrations, and relaxed with its cell in r²SCAN (our DFT code). The gap with vibrations is from one snapshot, so its difference from the gap at rest is noisy. A gap is at Γ. It passes over one filled level for every 20 anions, and up to as many empty ones that are spread over fewer than ten atoms. The optical permittivity is from r²SCAN in VASP.", "check_against_measurements": {"summary": "Barriers for holes were compared with 18 photoemission values from three groups, mostly of simple oxides on GaN. A change of insulator within one group's values was 0.63 eV off, against 1.03 eV for predicting no change, but among the metal oxides alone it was hardly better than predicting no change. Barriers for electrons failed the same check (1.6 eV off, no better than no change), and oxynitrides, the interface's own dipole and the other properties are unchecked.", "properties": {"barrier for holes": {"bar": "missed, with an error in a change of 0.63 eV, where 0.5 was allowed and predicting no change gives 1.03", "least_change_taken_as_resolved": "0.65 eV"}}, "failed": {"barrier for electrons": "an error in a change of 1.63 eV, against a bar of 0.50 and 1.60 for predicting no change"}}, "known_limit": "Against 12 measured cases on GaN and SiC, ten of this method's conduction edges were within about 0.8 eV, as often high as low. MgO's was about 3 eV too low, and that of an oxide of Al and Ti 1.5 eV too high. So a change in the barrier for electrons between insulators was no better than predicting none.", "caveats": ["By our own rule, a cell is partly crystallised if its cations' strongest Bragg peak is over half a perfect crystal's. Glassy ones have 0.15 to 0.4 of it, and some lie between.", "The hybrid's gaps of these glasses can miss those of real films by about 2 eV either way. Silica's is 9.9 eV against a measured 8.9 (Afanas'ev and Stesmans, 2000), and MgO's barriers on GaN are 2.3 eV for holes and 0.1 for electrons, against a measured 1.2 and 2.8 (Supardan and colleagues, 2019)."], "quench_ps": 13.8, "partly_crystallised": false, "density_g_cm3": 2.649, "optical_permittivity_zz": 2.271, "gap_ev": {"r2scan": 5.096, "hse06": 6.347, "dielectric_dependent_pbe0": 9.201, "dielectric_dependent_pbe0_with_vibrations": 8.661}, "cations": {"Ge": {"anions_around": 4.125, "median_bond_angstrom": 1.74}, "Si": {"anions_around": 4.0, "median_bond_angstrom": 1.621}}, "largest_force_left_ev_angstrom": 0.034, "structure_from_learned_potential": {"lattice_angstrom": [[12.021, 0.0, 0.0], [0.0, 12.021, 0.0], [0.0, 0.0, 12.021]], "sites_fractional": [["O", 0.988, 0.0845, 0.5119], ["Si", 0.2526, 0.9301, 0.1612], ["Si", 0.0612, 0.8333, 0.3016], ["Ge", 0.9493, 0.9451, 0.5082], ["O", 0.2191, 0.9451, 0.6164], ["O", 0.7816, 0.2859, 0.8023], ["O", 0.1384, 0.7531, 0.7436], ["O", 0.86, 0.9557, 0.7262], ["O", 0.1086, 0.4944, 0.5601], ["Si", 0.3124, 0.7183, 0.0162], ["O", 0.1297, 0.4154, 0.3546], ["Si", 0.0796, 0.3416, 0.0717], ["O", 0.1284, 0.7412, 0.375], ["O", 0.7601, 0.0005, 0.0706], ["Si", 0.7434, 0.1611, 0.839], ["Si", 0.603, 0.7405, 0.7309], ["O", 0.9792, 0.0374, 0.0663], ["Si", 0.2116, 0.4599, 0.2578], ["O", 0.2846, 0.8068, 0.1149], ["Si", 0.0086, 0.1904, 0.5899], ["O", 0.4352, 0.3904, 0.088], ["O", 0.1602, 0.4172, 0.1438], ["O", 0.5769, 0.533, 0.9963], ["O", 0.6223, 0.0244, 0.5436], ["O", 0.1996, 0.0116, 0.0675], ["O", 0.875, 0.6418, 0.0725], ["Si", 0.8234, 0.3367, 0.097], ["O", 0.5887, 0.7542, 0.0979], ["Si", 0.4458, 0.498, 0.0075], ["O", 0.7668, 0.3753, 0.2123], ["O", 0.6097, 0.7254, 0.8636], ["O", 0.4713, 0.6491, 0.496], ["Si", 0.4848, 0.4295, 0.7757], ["O", 0.809, 0.4587, 0.6642], ["O", 0.4042, 0.7795, 0.9387], ["O", 0.295, 0.1837, 0.5946], ["O", 0.1553, 0.915, 0.252], ["O", 0.4174, 0.0153, 0.5895], ["Si", 0.8842, 0.6882, 0.1983], ["Si", 0.4545, 0.0852, 0.2431], ["O", 0.476, 0.7443, 0.6891], ["O", 0.1093, 0.1324, 0.9145], ["O", 0.495, 0.8638, 0.4603], ["Si", 0.4339, 0.3456, 0.2161], ["Si", 0.6797, 0.4777, 0.9267], ["O", 0.8063, 0.9367, 0.5202], ["Ge", 0.7306, 0.9894, 0.6359], ["Ge", 0.8484, 0.5271, 0.4018], ["Si", 0.5055, 0.9944, 0.4891], ["O", 0.979, 0.3864, 0.7748], ["O", 0.2976, 0.6173, 0.6344], ["O", 0.4072, 0.4644, 0.8821], ["O", 0.8312, 0.2028, 0.0972], ["Ge", 0.8297, 0.825, 0.771], ["O", 0.3598, 0.9939, 0.2112], ["O", 0.974, 0.9021, 0.3738], ["Si", 0.122, 0.6616, 0.8426], ["Ge", 0.6265, 0.045, 0.032], ["O", 0.4829, 0.5237, 0.6802], ["O", 0.6828, 0.852, 0.7111], ["O", 0.4865, 0.0643, 0.3735], ["O", 0.8317, 0.7857, 0.9106], ["Ge", 0.1165, 0.4042, 0.8131], ["Si", 0.8717, 0.6569, 0.9399], ["O", 0.9504, 0.3802, 0.0846], ["Si", 0.3016, 0.0541, 0.6411], ["Si", 0.8654, 0.3467, 0.7162], ["O", 0.0818, 0.2797, 0.5205], ["O", 0.1575, 0.5411, 0.7942], ["O", 0.7119, 0.4788, 0.3895], ["O", 0.3057, 0.4044, 0.5649], ["O", 0.3344, 0.4093, 0.2787], ["O", 0.9319, 0.4187, 0.4464], ["O", 0.9059, 0.5837, 0.2816], ["O", 0.5629, 0.9416, 0.953], ["Si", 0.3114, 0.3038, 0.6555], ["Si", 0.2391, 0.6708, 0.3467], ["O", 0.7791, 0.5667, 0.8934], ["O", 0.5578, 0.0704, 0.1563], ["O", 0.6477, 0.5623, 0.1987], ["O", 0.563, 0.7253, 0.3116], ["O", 0.0716, 0.1512, 0.7014], ["Si", 0.1225, 0.8745, 0.6853], ["O", 0.3477, 0.75, 0.3428], ["Si", 0.6662, 0.4471, 0.2663], ["Ge", 0.5436, 0.7996, 0.9697], ["O", 0.2011, 0.6953, 0.9461], ["Si", 0.2412, 0.5226, 0.5555], ["O", 0.2125, 0.3227, 0.7446], ["Si", 0.099, 0.0963, 0.043], ["O", 0.9883, 0.7728, 0.205], ["O", 0.4317, 0.3175, 0.72], ["O", 0.0901, 0.9532, 0.7906], ["O", 0.0248, 0.8568, 0.595], ["Si", 0.469, 0.7472, 0.4029], ["O", 0.6438, 0.1553, 0.9348], ["O", 0.1241, 0.3623, 0.9484], ["Si", 0.0628, 0.402, 0.4688], ["O", 0.3713, 0.6012, 0.0546], ["O", 0.6648, 0.6417, 0.6649], ["O", 0.264, 0.5745, 0.4353], ["O", 0.7008, 0.0994, 0.7279], ["Si", 0.8583, 0.0859, 0.0347], ["O", 0.7651, 0.7446, 0.2286], ["O", 0.742, 0.3848, 0.0012], ["Ge", 0.8014, 0.6008, 0.6391], ["O", 0.0988, 0.213, 0.1101], ["O", 0.9968, 0.6444, 0.892], ["Si", 0.6405, 0.6967, 0.2076], ["O", 0.8431, 0.6296, 0.5038], ["O", 0.8932, 0.2528, 0.623], ["O", 0.5528, 0.3765, 0.2726], ["Si", 0.4315, 0.6332, 0.6236], ["O", 0.879, 0.7016, 0.7106], ["O", 0.6131, 0.4238, 0.8204], ["Si", 0.1354, 0.0803, 0.7961], ["O", 0.2701, 0.0761, 0.7723], ["O", 0.4131, 0.2128, 0.2258], ["O", 0.2163, 0.5946, 0.2382], ["O", 0.8517, 0.1068, 0.9011]]}, "structure_after_r2scan": {"lattice_angstrom": [[11.966, -0.002, 0.016], [-0.002, 11.763, 0.237], [0.016, 0.237, 12.295]], "sites_fractional": [["O", 0.9994, 0.0934, 0.5097], ["Si", 0.2554, 0.9269, 0.1589], ["Si", 0.0624, 0.8351, 0.3046], ["Ge", 0.9513, 0.9542, 0.506], ["O", 0.2139, 0.948, 0.6152], ["O", 0.7836, 0.2859, 0.8046], ["O", 0.1359, 0.7496, 0.7404], ["O", 0.8632, 0.9632, 0.7173], ["O", 0.108, 0.511, 0.556], ["Si", 0.3052, 0.7172, 0.013], ["O", 0.1256, 0.4233, 0.3584], ["Si", 0.0768, 0.3448, 0.0734], ["O", 0.1322, 0.7391, 0.3755], ["O", 0.7595, 0.9895, 0.0693], ["Si", 0.7418, 0.1583, 0.8401], ["Si", 0.6034, 0.7451, 0.735], ["O", 0.9832, 0.0284, 0.0588], ["Si", 0.2084, 0.4601, 0.2596], ["O", 0.2795, 0.802, 0.1114], ["Si", 0.0132, 0.1938, 0.593], ["O", 0.4297, 0.3853, 0.0885], ["O", 0.1508, 0.4178, 0.152], ["O", 0.5724, 0.5325, 0.9968], ["O", 0.6175, 0.0344, 0.5477], ["O", 0.2067, 0.0142, 0.0657], ["O", 0.8854, 0.6503, 0.0712], ["Si", 0.8208, 0.3291, 0.096], ["O", 0.5741, 0.7496, 0.0983], ["Si", 0.4411, 0.495, 0.0065], ["O", 0.7638, 0.3613, 0.2099], ["O", 0.6058, 0.7344, 0.8658], ["O", 0.4794, 0.6498, 0.5005], ["Si", 0.4846, 0.4303, 0.7818], ["O", 0.817, 0.4606, 0.6663], ["O", 0.3969, 0.782, 0.9356], ["O", 0.3014, 0.1873, 0.6017], ["O", 0.1575, 0.9156, 0.2489], ["O", 0.4111, 0.0075, 0.5772], ["Si", 0.8823, 0.6923, 0.1952], ["Si", 0.4564, 0.0792, 0.2408], ["O", 0.4787, 0.7528, 0.6867], ["O", 0.1145, 0.1307, 0.9093], ["O", 0.5115, 0.8631, 0.4552], ["Si", 0.4287, 0.34, 0.2147], ["Si", 0.6768, 0.4775, 0.9308], ["O", 0.8072, 0.9579, 0.5166], ["Ge", 0.7311, 0.9999, 0.6341], ["Ge", 0.8375, 0.5287, 0.4026], ["Si", 0.5081, 0.9951, 0.4858], ["O", 0.9859, 0.3767, 0.7764], ["O", 0.2975, 0.633, 0.6264], ["O", 0.4048, 0.461, 0.8848], ["O", 0.8338, 0.1932, 0.0917], ["Ge", 0.8351, 0.8271, 0.7616], ["O", 0.3672, 0.982, 0.2085], ["O", 0.9805, 0.9079, 0.3774], ["Si", 0.1213, 0.6568, 0.8402], ["Ge", 0.6266, 0.0442, 0.0353], ["O", 0.4771, 0.5292, 0.6884], ["O", 0.6874, 0.8546, 0.7066], ["O", 0.4881, 0.0643, 0.3693], ["O", 0.8391, 0.7876, 0.8995], ["Ge", 0.1214, 0.3991, 0.8179], ["Si", 0.8748, 0.6571, 0.9406], ["O", 0.946, 0.3803, 0.0825], ["Si", 0.3033, 0.0515, 0.6398], ["Si", 0.8702, 0.3441, 0.7187], ["O", 0.0855, 0.2924, 0.5311], ["O", 0.1631, 0.5385, 0.7905], ["O", 0.7088, 0.4633, 0.3842], ["O", 0.3026, 0.4114, 0.5818], ["O", 0.3296, 0.4022, 0.278], ["O", 0.9298, 0.4282, 0.455], ["O", 0.8954, 0.5847, 0.2819], ["O", 0.5532, 0.9468, 0.9607], ["Si", 0.3149, 0.304, 0.6671], ["Si", 0.2457, 0.6712, 0.3474], ["O", 0.7776, 0.5689, 0.9024], ["O", 0.5638, 0.0724, 0.159], ["O", 0.651, 0.5568, 0.1953], ["O", 0.5664, 0.7163, 0.3107], ["O", 0.0783, 0.149, 0.7002], ["Si", 0.1181, 0.8749, 0.6842], ["O", 0.354, 0.7541, 0.3452], ["Si", 0.6656, 0.4363, 0.2628], ["Ge", 0.5358, 0.8012, 0.9701], ["O", 0.1947, 0.6941, 0.9434], ["Si", 0.2425, 0.5321, 0.5571], ["O", 0.2189, 0.3123, 0.7598], ["Si", 0.1014, 0.0944, 0.0367], ["O", 0.9853, 0.7778, 0.2131], ["O", 0.4363, 0.316, 0.7279], ["O", 0.0892, 0.9482, 0.7908], ["O", 0.0204, 0.86, 0.5959], ["Si", 0.4771, 0.7463, 0.4023], ["O", 0.6443, 0.1562, 0.9361], ["O", 0.1266, 0.3754, 0.9553], ["Si", 0.062, 0.4148, 0.473], ["O", 0.3641, 0.5968, 0.0511], ["O", 0.6653, 0.6394, 0.6813], ["O", 0.2746, 0.571, 0.4347], ["O", 0.6958, 0.1, 0.7323], ["Si", 0.8595, 0.0758, 0.031], ["O", 0.7605, 0.749, 0.2141], ["O", 0.7366, 0.3786, 0.0035], ["Ge", 0.7985, 0.6041, 0.6372], ["O", 0.0964, 0.2104, 0.1027], ["O", 0.9955, 0.633, 0.8867], ["Si", 0.6372, 0.6934, 0.2031], ["O", 0.8162, 0.6326, 0.4981], ["O", 0.8947, 0.2493, 0.6286], ["O", 0.5487, 0.3683, 0.2687], ["Si", 0.4331, 0.6413, 0.6243], ["O", 0.8823, 0.7042, 0.6997], ["O", 0.6131, 0.4265, 0.8256], ["Si", 0.1405, 0.0757, 0.7954], ["O", 0.2756, 0.0647, 0.7705], ["O", 0.4047, 0.2052, 0.2213], ["O", 0.222, 0.5977, 0.241], ["O", 0.8496, 0.0978, 0.9]]}, "run_times": ["r²SCAN and HSE06 on the channel's crystal in our DFT code (4 atoms): 11 s on 16 vCPUs (Intel Xeon).", "melt, quench and vibrations of the glass with PET-MAD, 6 runs (120 atoms): 2,476 to 2,564 s each on 4 vCPUs (AMD EPYC).", "r²SCAN relaxation of the glass in our DFT code, 5 runs (120 atoms): 98 to 581 s each on 16 vCPUs (AMD EPYC, Intel Xeon).", "levels of the glass in our DFT code, once with HSE06 and twice with dielectric-dependent PBE0, 5 runs (120 atoms): 268 to 457 s each on 16 vCPUs (AMD EPYC, Intel Xeon).", "r²SCAN relaxation of the glass in our DFT code, with no result: 325 s on 16 vCPUs (AMD EPYC).", "melt and quench of the insulator on the channel with PET-MAD, 10 runs (297 atoms): 1,249 to 1,980 s each on 16 vCPUs (AMD EPYC).", "r²SCAN relaxation of the stack in our DFT code, 10 runs (387 atoms): 276 to 650 s each on 16 vCPUs (AMD EPYC, Intel Xeon)."]}